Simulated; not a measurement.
{"formula": "LaYAg2", "space_group": "P4/mmm", "property": "Bader charges", "method": {"name": "r²SCAN, with Bader's analysis of the density", "program": "our DFT code", "known_error": "In our tests on over 100 crystals, our DFT code's and VASP's mean charges of an element differed by 0.01 e in the median, and by about 0.3 e at most, in perchlorates, where our DFT code's match a calculation with all the electrons."}, "notes": ["A Bader charge is not an oxidation state: in a salt it's usually smaller, and in an alloy it also counts how the atoms share the space.", "Our own script averages the atoms' charges, and gives any maximum of the density on a bond between two like atoms of a non-metal or metalloid to those atoms.", "Electrons between the atoms, as in an electride, count as an atom's unless the density has a maximum there."], "caution": "The crystal's structure or ground state is in some doubt; see the notes after the results.", "values": {"mean_charges_e": {"La": 1.31, "Y": 1.58, "Ag": -1.45}, "mean_basin_volumes_Å3": {"La": 23.8, "Y": 18.2, "Ag": 30.5}}, "structure": {"cell": {"a": 5.282, "c": 3.694}, "sites": [["La", "1a", 0, 0, 0], ["Y", "1c", 0.5, 0.5, 0], ["Ag", "2e", 0, 0.5, 0.5]], "relaxed_in": "r²SCAN", "starting_structure": "a calculated one from the Alexandria database"}, "ground_state": {"method": "r²SCAN", "program": "our DFT code", "energy_above_hull_meV_per_atom": 22, "magnetic_order": "none"}, "notes_on_the_results": {"notes": ["The remaining notes are on the crystal's structure and ground state.", "Another structure of this formula, one from Alexandria in space group P4/mmm too but with its atoms arranged differently, lies 15 meV per atom below the crystal."]}, "run_times": {"this_property": ["Our DFT code, r²SCAN single point with Bader charges (4 atoms, 1,944 k-points): 26 s on 4 vCPUs (Intel Xeon)."]}}